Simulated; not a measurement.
{"formula": "La2Pt6ZnB", "space_group": "R-3m", "property": "plasma frequency and Fermi velocity", "method": {"name": "r²SCAN", "program": "The DFT code and BoltzTraP2 26.3.1", "known_error": "In our tests on 28 metals, its plasma frequencies missed the measured ones by 13% in the median and were mostly too high, most of all in the magnets Fe and FeSn, at 1.7 and 2.6 times the measured."}, "notes": ["BoltzTraP2 interpolated the bands from 144 irreducible k-points. The sums over the Fermi surface are at 300 K, without spin–orbit coupling. The plasma frequency is Drude's, unscreened. All electrons are taken to have one mean free path λ, which isn't calculated. Correlations that make electrons heavier are left out."], "structure": {"cell": {"a": 5.704, "c": 19.626}, "sites": [["La", "6c", 0, 0, 0.2852], ["Pt", "18h", 0.1602, 0.8398, 0.1037], ["Zn", "3a", 0, 0, 0], ["B", "3b", 0, 0, 0.5]], "relaxed_in": "r²SCAN", "starting_structure": "a calculated one from the Alexandria database"}, "values": {"plasma_frequency_eV": 3.11, "rms_fermi_velocity_1e5_m_per_s": 4.91, "resistivity_times_mean_free_path_1e-16_ohm_m2": 26.6, "lowest_plasma_frequency_eV": 2.46, "highest_plasma_frequency_eV": 3.39, "resistivity_times_mean_free_path_along_best_axis_1e-16_ohm_m2": 23.0, "resistivity_times_mean_free_path_along_worst_axis_1e-16_ohm_m2": 39.1}, "ground_state": {"method": "r²SCAN", "program": "dft", "energy_above_hull_meV_per_atom": 14, "magnetic_order": "none"}, "notes_on_the_results": {"notes": ["The plasma frequency is 3.39 eV in the ab plane and 2.46 along c, with a root mean square of 3.11. On their own k-mesh, these sums have 0.28 states per eV and atom at the Fermi level.", "The resistivity times λ is 23.0 × 10⁻¹⁶ Ω m² in the ab plane and 39.1 along c, with a harmonic mean of 26.6."]}, "run_times": {"this_property": ["r²SCAN single point with band energies (10 atoms, 245 k-points, bands at 55 k-points): 21 s on 4 vCPUs (AMD EPYC).", "r²SCAN single point with band energies, 2 runs (10 atoms, 245 k-points): 11 s (bands at 144 k-points) and 20 s (bands at 320 k-points) on 16 vCPUs (AMD EPYC).", "BoltzTraP2, band interpolation and Boltzmann transport, 2 runs (10 atoms, 6 bands): 4 s (55 irreducible k-points) and 4 s (144 irreducible k-points) on 4 vCPUs (AMD EPYC).", "Together these used 10 vCPU-minutes."]}}